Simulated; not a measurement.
{"formula": "Ni3Pt", "space_group": "Pmmm", "property": "surface energy and work function", "of": {"face": "(0 1 0)", "terminations": ["NiPt, with 2 Ni at 1.77 Å beneath it as cut", "2 Ni, with NiPt at 1.77 Å beneath it as cut"]}, "method": {"name": "r²SCAN on a slab", "program": "dft", "known_error": "In our r²SCAN tests on four faces of Fe and Ni, work functions were 0.25 to 1.0 eV too low, and Fe's mean surface energy matched measurement; other magnets' are untested."}, "notes": ["The slab was started in the crystal's magnetic order, and no other was tried at the face.", "The surface stress is rough: in our test on one face of a metal, it went from 0.8 to 1.9 N/m with the mesh and the thickness.", "The moments are sizes, for each element's outermost atoms, however deep those lie. Each is within a sphere whose radius is about 0.4 of its atom's shortest bond, so a change in that bond at the face changes the value by that alone.", "The cut breaks 29.6 Ni–Ni (2.51 Å) and 29.6 Ni–Pt (2.59 Å) bonds per nm², for the two new faces together.", "The slab's two sides differ, so its energy and stress are their means, and any pair of numbers is in the order of the terminations.", "The slab is bare and stoichiometric. A learned potential (PET-OMat) chose its cut and starting positions, from which r²SCAN relaxed it, with its middle held. A reconstruction may have been missed, and no other thickness was tried.", "The values leave out spin–orbit coupling.", "The remaining notes are on the crystal's structure and ground state.", "r²SCAN can give a metal moments that are too large, or that the real one lacks, and can choose the wrong order."], "structure": {"cell": {"a": 2.622, "b": 3.531, "c": 5.146}, "sites": [["Ni", "1a", 0, 0, 0], ["Ni", "2t", 0.5, 0.5, 0.2346], ["Pt", "1c", 0, 0, 0.5]], "relaxed_in": "r²SCAN", "starting_structure": "a calculated one from the Alexandria database", "slab": {"atoms": 12, "thickness_A": 10.6, "surface_cell": {"a": 2.62, "b": 5.15, "gamma": 90.0}}}, "values": {"mean_surface_energy_J_per_m2": 2.3, "work_function_eV": [5.28, 4.85], "mean_tensile_surface_stress_averaged_over_directions_N_per_m": 1.8, "outer_atoms_move_out_from_slab_middle_A": [{"Ni": -0.13, "Pt": 0.0}, {"Ni": -0.06}], "moment_within_spheres_of_topmost_atoms_μB": [{"Ni": 0.93, "Pt": 0.34}, {"Ni": 0.98, "Pt": 0.33}], "their_moment_within_spheres_in_the_crystal_μB": [{"Ni": 0.88, "Pt": 0.37}, {"Ni": 0.9, "Pt": 0.37}]}, "ground_state": {"method": "r²SCAN", "program": "dft", "energy_above_hull_meV_per_atom": 34, "magnetic_order": "ferromagnetic"}, "notes_on_the_results": {"notes": ["Another cut of this face gives 2.25 J/m².", "The remaining notes are on the crystal's structure and ground state.", "The crystal lies 34 meV per atom above another structure of this formula, one from the Materials Project in space group Pm-3m."]}, "run_times": {"this_property": ["The learned potential PET-OMat, first guess at the structure, which DFT may not use (4 atoms): 9 s on 4 vCPUs (AMD EPYC).", "The learned potential PET-OMat, screening and relaxations of candidate slabs, 3 runs (at most 96 atoms): from 21 s (1 face) to 1.8 min (12 faces) on 16 vCPUs (AMD EPYC), summing to 2.6 min.", "r²SCAN relaxation in a fixed cell, 6 runs (spin-polarised, cell with vacuum): from 45 s (20 atoms, 63 k-points, 4 steps) to 1.8 min (24 atoms, 84 k-points, 4 steps) on 16 vCPUs (AMD EPYC), summing to 6.7 min.", "r²SCAN single point, 11 runs (spin-polarised): from 17 s (4 atoms, 4,368 k-points) to 2.4 min (24 atoms, 168 k-points, cell with vacuum) on 16 vCPUs (AMD EPYC), summing to 11 min.", "Together these used 5.4 vCPU-hours.", "These runs were for 6 cuts of its faces together."]}}